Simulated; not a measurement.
{"material": "P4/mmm FePt(101) on P6₂22 NbSi₂(0001)", "family": "joints between two conductors", "design": {"substrate": "NbSi2", "film": "FePt", "fit": 1}, "method": "One abrupt interface between two stoichiometric slabs in vacuum, at 0 K, with the film strained to the substrate. Indices are on the axes of each space group's standard setting. Each crystal was relaxed beforehand in r²SCAN+rVV10 in VASP. The learned potential PET-MAD ranked its faces and endings, and with D3 chose the arrangement, and but for magnetic metals and some other magnets set the film's thinning and inner displacements and each slab's far face, which DFT holds as they are. r²SCAN+rVV10 in our DFT code (PAW, 480 eV, dipole correction) relaxed up to 6 Å on each side of the interface, and the same atoms of each slab alone, for up to three pairs of endings. The values are those of the pair with the highest work of separation less the cost of its two cuts, which is the potential's less what the bare slabs gain in DFT.", "check_against_measurements": {"summary": "The works were compared with published values for 30 pairs. The 6 pairs of solid elements, whose values rest on estimated surface energies, were 0.27 J/m² off (root mean square), but the 24 of a metal on a carbide, nitride or boride, mostly measured as liquid drops and then raised by 28% (the median by which the solid metals' calculated surface energies exceed their liquids' measured surface tensions), were 1.3 J/m² too high on average, and their differences hardly beat predicting none (1.15 against 1.26 J/m²). The work functions of 41 faces, nearly all of elements, were 0.31 eV off, and 0.11 eV too low on average. Works between other compounds, and the distance, are unchecked. About a fifth of the library was added after this comparison: most of its magnets, ordered alloys and semimetals, every crystal of over 24 atoms, and those with Pr, Nd or a noble gas.", "properties": {"work of separation": {"bar": "missed, with an error in a change of 1.18 J/m², against a bar of 0.45 and 1.44 for predicting no change", "least_change_taken_as_resolved": "1.45 J/m²"}, "contact potential": {"bar": "missed, with an error in a change of 0.41 eV, against a bar of 0.30 and 0.82 for predicting no change", "least_change_taken_as_resolved": "0.45 eV"}}}, "warnings": ["Nothing tests how far the two crystals would react in time, or whether this interface could be grown. Other faces, endings or oxygen contents can give very different values."], "substrate": {"formula": "NbSi2", "space_group": "P6_222", "lattice_lengths_A": [4.785, 4.785, 6.576], "face": "(0001)", "cells_in_the_ending": 1, "outer_planes_before_relaxing": "NbSi₂, NbSi₂ at 2.2 Å", "on_the_relaxed_bare_face": "each element's outermost atom lies at a depth of 0.0 Å for Si and 0.1 Å for Nb", "bare_work_function_eV": 4.11}, "film": {"formula": "FePt", "space_group": "P4/mmm", "lattice_lengths_A": [2.727, 2.727, 3.709], "face": "(101)", "cells_in_the_ending": 1, "outer_planes_before_relaxing": "FePt, FePt at 2.2 Å", "on_the_relaxed_bare_face": "each element's outermost atom lies at a depth of 0.0 Å for Fe and 0.0 Å for Pt", "note": "The lattice lengths are the unstrained crystal's, and the bare levels the strained film's.", "bare_work_function_eV": 4.91}, "fit": "3 cells of FePt(101) on 2 of NbSi₂(0001), with [10-1] along [11-20], in 39.7 Å² and 72 atoms; the film is strained by +3.9% and +1.3% in the plane and −2.9% along its normal", "values": {"work_of_separation_J_per_m2": 4.23, "shortest_distance_across_A": 2.43, "contact_potential_eV": 0.79}, "standard_errors": {}, "definitions": {"work_of_separation_J_per_m2": "The energy to part the interface into two relaxed slabs, with the film still strained.", "shortest_distance_across_A": "The shortest distance between an atom of the substrate and one of the film.", "contact_potential_eV": "The film's work function less the substrate's, on the bare faces that join."}, "search": ["the learned potential PET-MAD, with D3's dispersion, relaxed 32 placings, and has a work of separation of 5.19 J/m² for this one", "NbSi₂ ends, before relaxing and in one cell of its face, in NbSi₂, NbSi₂ at 2.2 Å", "FePt ends, before relaxing and in one cell of its face, in FePt, FePt at 2.2 Å", "FePt's (101) is (111) on the fcc-like axes that are often used for it", "the potential has no spin, and was given Cr in place of Fe", "in the search, ferromagnetic FePt kept its bulk's structure throughout"], "other_endings": [], "bonding": "shortest distance across 2.43 Å (Pt–Si, the film's atom first); contacts within 1.17 times their covalent radii and 0.7 Å of both atoms' shortest: Pt–Si 15.1 per nm² at 2.43–2.66 Å, Fe–Si 15.1 per nm² at 2.51–2.74 Å, Fe–Nb 7.6 per nm² at 2.72–2.84 Å, Pt–Nb 7.6 per nm² at 2.72–2.77 Å", "structure": {"cell_A": [[4.785, 0.0, 0.0], [0.0, 8.287, 0.0], [0.0, 0.0, 38.4]], "symbols": "Nb Si Si Nb Si Si Nb Si Si Nb Si Si Nb Si Si Nb Si Si Nb Si Si Nb Si Si Nb Si Si Nb Si Si Nb Si Si Nb Si Si Fe Pt Fe Pt Fe Pt Fe Pt Fe Pt Fe Pt Fe Pt Fe Pt Fe Pt Fe Pt Fe Pt Fe Pt Fe Pt Fe Pt Fe Pt Fe Pt Fe Pt Fe Pt", "substrate_atoms": 36, "positions_from_the_learned_potential_A": [[0.0, 4.15, 7.43], [2.45, 2.78, 7.37], [4.72, 1.37, 7.37], [1.19, 2.07, 9.57], [3.53, 3.49, 9.55], [3.64, 0.66, 9.55], [3.59, 2.07, 11.74], [1.25, 3.49, 11.74], [1.15, 0.66, 11.74], [0.0, 4.15, 13.92], [2.39, 2.82, 13.92], [4.78, 1.32, 13.92], [1.19, 2.07, 16.11], [3.53, 3.5, 16.07], [3.64, 0.63, 16.08], [3.5, 2.07, 18.16], [1.15, 3.44, 18.38], [1.16, 0.69, 18.38], [2.39, 0.0, 7.43], [0.05, 6.92, 7.37], [2.33, 5.51, 7.37], [3.58, 6.22, 9.57], [1.14, 7.64, 9.55], [1.25, 4.8, 9.55], [1.2, 6.22, 11.74], [3.64, 7.63, 11.74], [3.54, 4.8, 11.74], [2.39, 8.28, 13.91], [0.0, 6.96, 13.93], [2.39, 5.47, 13.93], [3.6, 6.21, 16.13], [1.15, 7.65, 16.09], [1.26, 4.77, 16.1], [1.29, 6.22, 18.21], [3.57, 7.63, 18.37], [3.58, 4.81, 18.38], [3.87, 6.2, 31.03], [1.47, 7.58, 31.03], [0.76, 6.2, 28.9], [3.15, 7.58, 28.9], [2.44, 6.2, 26.76], [0.05, 7.58, 26.76], [4.12, 6.2, 24.63], [1.73, 7.58, 24.63], [1.01, 6.2, 22.49], [3.4, 7.58, 22.49], [2.69, 6.2, 20.36], [0.3, 7.58, 20.36], [3.87, 0.68, 31.03], [1.47, 2.06, 31.03], [0.76, 0.68, 28.9], [3.15, 2.06, 28.9], [2.44, 0.68, 26.76], [0.05, 2.06, 26.76], [4.12, 0.68, 24.63], [1.73, 2.06, 24.63], [1.01, 0.68, 22.49], [3.4, 2.06, 22.49], [2.69, 0.68, 20.36], [0.3, 2.06, 20.36], [3.87, 3.44, 31.03], [1.47, 4.82, 31.03], [0.76, 3.44, 28.9], [3.15, 4.82, 28.9], [2.44, 3.44, 26.76], [0.05, 4.82, 26.76], [4.12, 3.44, 24.63], [1.73, 4.82, 24.63], [1.01, 3.44, 22.49], [3.4, 4.82, 22.49], [2.69, 3.44, 20.36], [0.3, 4.82, 20.36]], "relaxed_positions_A": [[0.0, 4.15, 7.43], [2.45, 2.78, 7.37], [4.72, 1.37, 7.37], [1.19, 2.07, 9.57], [3.53, 3.49, 9.55], [3.64, 0.66, 9.55], [3.59, 2.07, 11.74], [1.25, 3.49, 11.74], [1.15, 0.66, 11.74], [-0.01, 4.14, 13.93], [2.39, 2.81, 13.94], [4.79, 1.33, 13.94], [1.19, 2.08, 16.18], [3.53, 3.49, 16.14], [3.66, 0.65, 16.14], [3.55, 2.08, 18.27], [1.24, 3.49, 18.43], [1.25, 0.66, 18.43], [2.39, 0.0, 7.43], [0.05, 6.92, 7.37], [2.33, 5.51, 7.37], [3.58, 6.22, 9.57], [1.14, 7.64, 9.55], [1.25, 4.8, 9.55], [1.2, 6.22, 11.74], [3.64, 7.63, 11.74], [3.54, 4.8, 11.74], [2.4, 8.29, 13.93], [0.0, 6.97, 13.92], [2.39, 5.47, 13.93], [3.6, 6.21, 16.12], [1.12, 7.66, 16.09], [1.26, 4.79, 16.09], [1.22, 6.23, 18.17], [3.43, 7.6, 18.37], [3.45, 4.84, 18.37], [3.83, 6.2, 31.17], [1.43, 7.58, 31.17], [0.72, 6.2, 29.04], [3.11, 7.58, 29.04], [2.4, 6.2, 26.9], [0.01, 7.58, 26.9], [4.13, 6.2, 24.75], [1.71, 7.57, 24.75], [0.99, 6.2, 22.51], [3.43, 7.58, 22.63], [2.56, 6.19, 20.54], [0.15, 7.59, 20.31], [3.83, 0.68, 31.17], [1.43, 2.06, 31.17], [0.72, 0.68, 29.04], [3.11, 2.06, 29.04], [2.4, 0.68, 26.9], [0.01, 2.06, 26.9], [4.12, 0.69, 24.75], [1.71, 2.06, 24.74], [1.01, 0.63, 22.59], [3.42, 2.06, 22.61], [2.6, 0.68, 20.55], [0.37, 2.04, 20.48], [3.83, 3.44, 31.17], [1.43, 4.82, 31.17], [0.72, 3.44, 29.04], [3.11, 4.82, 29.04], [2.4, 3.44, 26.9], [0.01, 4.82, 26.9], [4.12, 3.42, 24.76], [1.71, 4.82, 24.74], [1.01, 3.48, 22.58], [3.44, 4.82, 22.63], [2.59, 3.43, 20.55], [0.15, 4.8, 20.29]], "largest_force_eV_per_A": 0.059}, "run_times": ["structure search with the learned potential PET-MAD and D3 (72 atoms): 66 s on 16 vCPUs (Intel Xeon).", "r²SCAN+rVV10 relaxation of a slab in our DFT code, 3 runs (36 to 72 atoms): 58 to 1,903 s each on 16 vCPUs (AMD EPYC).", "r²SCAN+rVV10 single point of a slab in our DFT code, 3 runs (36 to 72 atoms): 46 to 704 s each on 16 vCPUs (AMD EPYC, Intel Xeon)."]}